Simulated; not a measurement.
{"material": "ZnS₀.₁₂₅Se₀.₈₇₅/AlAs₀.₃₇₅P₀.₆₂₅ on Zn₀.₃₁₂₅Mg₀.₆₈₇₅S(110)", "family": "junctions between semiconductors of different families", "design": {"substrate": "Zn0.3125Mg0.6875S", "face": "110", "first": "ZnS0.125Se0.875", "second": "AlAs0.375P0.625"}, "junction": "ZnS₀.₁₂₅Se₀.₈₇₅/AlAs₀.₃₇₅P₀.₆₂₅ on Zn₀.₃₁₂₅Mg₀.₆₈₇₅S(110)", "substrate": "Zn0.3125Mg0.6875S", "face": "110", "method": "VASP. Each layer is strained to the substrate's lattice and relaxed in r²SCAN+rVV10. Its band edges are HSE06's, plus the shift that spin–orbit coupling gives the valence edge in r²SCAN. A superlattice of the two, relaxed in r²SCAN, lines them up. An alloy's conduction edge is the centre of its lowest unfolded valley. Its valence edge comes from the centre of its cell's three top levels, split again by the standard three-band formula, with its parents' calculated splitting under this strain and the cell's own strength of spin–orbit coupling.", "check_against_measurements": {"summary": "Against 14 measured junctions between families, the barrier for holes missed by 0.38 eV on average and by up to 0.75. Ten have germanium or its tin alloy as one side, six of them from one laboratory, and all ten steps came out too large in size. Only two join a III–V to a II–VI, and both came out about 0.2 eV too small. The other two, with silicon and copper chloride, came out 0.6 eV too small, and silicon-rich layers were left out of these rules after that was seen. Ten were measured on (001), where the offset depends on the interface's make-up, and all were calculated on (110). Barriers for electrons missed by 0.34 on average, their changes were no better than predicting none, and the gaps weren't scored.", "properties": {"barrier for holes": {"bar": "missed, with values 0.38 eV off on average against a bar of 0.34, though its error in a change is 0.17 where predicting no change has 0.49", "least_change_taken_as_resolved": "0.65 eV"}}, "failed": {"barrier for electrons": "an error in a change of 0.34 eV, against a bar of 0.17 and 0.33 for predicting no change"}}, "limits": "The atoms are at rest and the interfaces abrupt. Each layer is taken as coherent and uniform, whether or not it could be grown so. This method's gaps are mostly too small, by up to about 0.3 eV in cubic III–V compounds, 0.5 in cubic II–VI ones and 0.9 in ZnO, so it can close a narrow gap that is really open. Real interfaces between families mix and dope each other, which is left out. Against the centre of the top levels in cells of 256 atoms, in r²SCAN without spin–orbit coupling, an alloy's valence edge was mostly within 0.04 eV, but up to 0.12 too low in alloys of very unlike anions, whose highest, partly localised level lay up to 0.18 above it. The small cell also mixes the valleys, so the conduction edge can lie 0.3 eV above the cell's lowest level, and is then uncertain by about 0.1.", "definition": "A barrier is the step in energy that a carrier meets in passing from the first layer into the second, as the mean of the superlattice's two interfaces. For electrons it is the second layer's conduction edge less the first's, and for holes the first layer's valence edge less the second's.", "barriers_eV": {"HSE06": {"electrons": -0.11, "holes": -0.296}, "HSE06 with spin–orbit coupling": {"electrons": -0.11, "holes": -0.239}}, "alignment_as_calculated": "of type I, with both carriers in the second layer, though its smaller barrier is near enough to zero for the method's error to change the type", "first_layer": {"material": "ZnS0.125Se0.875", "cell": "one special quasirandom structure of 32 atoms", "unstrained_a_by_Vegards_law_A": 5.613, "mean_strain_in_plane_percent": -0.93, "strain_along_growth_axis_percent": 0.73, "mean_tensile_stress_in_plane_GPa": -1.1, "mean_bond_lengths_A": {"Zn–S": 2.344, "Zn–Se": 2.433}, "band_gap_eV": {"HSE06": 2.52, "HSE06 with spin–orbit coupling": 2.417}, "HSE06_valleys_above_conduction_edge_eV": {"Γ": [0.0], "L": [1.26, 1.27, 1.13, 1.12], "X": [1.28, 1.27, 1.2], "Δ": [1.41, 1.39, 1.33]}, "splitting_of_top_two_valence_bands_from_its_parents_under_this_strain_eV": 0.061, "small_cells_own_highest_level_above_the_valence_edge_eV": -0.0, "structure_before_relaxing": {"cell_A": [[7.864, 0.0, 0.0], [0.0, 11.122, 0.0], [0.0, 0.0, 7.982]], "symbols": ["Zn", "S", "Zn", "Se", "Zn", "Se", "Zn", "S", "Zn", "Se", "Zn", "Se", "Zn", "Se", "Zn", "Se", "Zn", "Se", "Zn", "Se", "Zn", "Se", "Zn", "Se", "Zn", "Se", "Zn", "Se", "Zn", "Se", "Zn", "Se"], "positions_A": [[0.0, 0.0, 0.998], [0.0, 1.39, 2.993], [1.966, 2.78, 2.993], [1.966, 4.171, 0.998], [0.0, 0.0, 4.989], [0.0, 1.39, 6.985], [1.966, 2.78, 6.985], [1.966, 4.171, 4.989], [0.0, 5.561, 0.998], [0.0, 6.951, 2.993], [1.966, 8.342, 2.993], [1.966, 9.732, 0.998], [0.0, 5.561, 4.989], [0.0, 6.951, 6.985], [1.966, 8.342, 6.985], [1.966, 9.732, 4.989], [3.932, 0.0, 0.998], [3.932, 1.39, 2.993], [5.898, 2.78, 2.993], [5.898, 4.171, 0.998], [3.932, 0.0, 4.989], [3.932, 1.39, 6.985], [5.898, 2.78, 6.985], [5.898, 4.171, 4.989], [3.932, 5.561, 0.998], [3.932, 6.951, 2.993], [5.898, 8.342, 2.993], [5.898, 9.732, 0.998], [3.932, 5.561, 4.989], [3.932, 6.951, 6.985], [5.898, 8.342, 6.985], [5.898, 9.732, 4.989]]}, "structure_after_relaxing": {"cell_A": [[7.864, 0.0, 0.0], [0.0, 11.122, 0.0], [0.0, 0.0, 7.996]], "symbols": ["Zn", "S", "Zn", "Se", "Zn", "Se", "Zn", "S", "Zn", "Se", "Zn", "Se", "Zn", "Se", "Zn", "Se", "Zn", "Se", "Zn", "Se", "Zn", "Se", "Zn", "Se", "Zn", "Se", "Zn", "Se", "Zn", "Se", "Zn", "Se"], "positions_A": [[0.005, 0.079, 1.064], [0.014, 1.403, 3.007], [1.905, 2.792, 3.059], [1.954, 4.135, 1.008], [-0.002, 0.067, 4.933], [0.011, 1.391, 6.988], [1.96, 2.838, 6.933], [1.954, 4.141, 4.986], [0.005, 5.572, 0.998], [0.012, 6.926, 3.012], [1.969, 8.355, 2.999], [1.952, 9.743, 1.007], [0.063, 5.515, 4.999], [0.007, 6.929, 6.983], [1.961, 8.363, 6.996], [1.954, 9.744, 4.99], [3.927, 0.024, 1.003], [3.921, 1.409, 3.006], [5.963, 2.738, 3.002], [5.91, 4.146, 1.013], [3.935, 0.017, 4.994], [3.921, 1.402, 6.99], [5.904, 2.794, 6.994], [5.909, 4.151, 4.985], [3.926, 5.545, 1.003], [3.92, 6.916, 3.011], [5.895, 8.327, 3.005], [5.911, 9.74, 1.012], [3.868, 5.491, 4.992], [3.924, 6.922, 6.983], [5.902, 8.354, 6.991], [5.91, 9.739, 4.986]]}}, "second_layer": {"material": "AlAs0.375P0.625", "cell": "one special quasirandom structure of 32 atoms", "unstrained_a_by_Vegards_law_A": 5.539, "mean_strain_in_plane_percent": 0.4, "strain_along_growth_axis_percent": -0.3, "mean_tensile_stress_in_plane_GPa": 0.8, "mean_bond_lengths_A": {"Al–As": 2.441, "Al–P": 2.38}, "band_gap_eV": {"HSE06": 2.114, "HSE06 with spin–orbit coupling": 2.068}, "HSE06_valleys_above_conduction_edge_eV": {"X": [0.0, 0.0, 0.02], "Δ": [0.16, 0.16, 0.17], "L": [1.09, 1.09, 1.16, 1.16], "Γ": [1.45]}, "splitting_of_top_two_valence_bands_from_its_parents_under_this_strain_eV": 0.033, "small_cells_own_highest_level_above_the_valence_edge_eV": 0.007, "structure_before_relaxing": {"cell_A": [[7.864, 0.0, 0.0], [0.0, 11.122, 0.0], [0.0, 0.0, 7.815]], "symbols": ["Al", "As", "Al", "As", "Al", "P", "Al", "As", "Al", "P", "Al", "P", "Al", "P", "Al", "As", "Al", "As", "Al", "P", "Al", "P", "Al", "As", "Al", "P", "Al", "P", "Al", "P", "Al", "P"], "positions_A": [[0.0, 0.0, 0.977], [0.0, 1.39, 2.931], [1.966, 2.78, 2.931], [1.966, 4.171, 0.977], [0.0, 0.0, 4.884], [0.0, 1.39, 6.838], [1.966, 2.78, 6.838], [1.966, 4.171, 4.884], [0.0, 5.561, 0.977], [0.0, 6.951, 2.931], [1.966, 8.342, 2.931], [1.966, 9.732, 0.977], [0.0, 5.561, 4.884], [0.0, 6.951, 6.838], [1.966, 8.342, 6.838], [1.966, 9.732, 4.884], [3.932, 0.0, 0.977], [3.932, 1.39, 2.931], [5.898, 2.78, 2.931], [5.898, 4.171, 0.977], [3.932, 0.0, 4.884], [3.932, 1.39, 6.838], [5.898, 2.78, 6.838], [5.898, 4.171, 4.884], [3.932, 5.561, 0.977], [3.932, 6.951, 2.931], [5.898, 8.342, 2.931], [5.898, 9.732, 0.977], [3.932, 5.561, 4.884], [3.932, 6.951, 6.838], [5.898, 8.342, 6.838], [5.898, 9.732, 4.884]]}, "structure_after_relaxing": {"cell_A": [[7.864, 0.0, 0.0], [0.0, 11.122, 0.0], [0.0, 0.0, 7.81]], "symbols": ["Al", "As", "Al", "As", "Al", "P", "Al", "As", "Al", "P", "Al", "P", "Al", "P", "Al", "As", "Al", "As", "Al", "P", "Al", "P", "Al", "As", "Al", "P", "Al", "P", "Al", "P", "Al", "P"], "positions_A": [[-0.003, -0.063, 0.933], [-0.016, 1.365, 2.914], [1.966, 2.78, 2.927], [1.966, 4.201, 0.958], [-0.048, -0.019, 4.925], [-0.015, 1.368, 6.849], [1.966, 2.707, 6.837], [1.966, 4.199, 4.9], [-0.047, 5.597, 0.97], [-0.015, 6.98, 2.913], [1.966, 8.314, 2.88], [1.966, 9.711, 0.963], [-0.003, 5.642, 4.887], [-0.015, 6.979, 6.848], [1.966, 8.296, 6.881], [1.966, 9.709, 4.894], [3.935, -0.063, 0.933], [3.948, 1.365, 2.914], [5.898, 2.826, 2.881], [5.898, 4.198, 0.959], [3.98, -0.019, 4.925], [3.947, 1.368, 6.849], [5.898, 2.752, 6.881], [5.898, 4.197, 4.899], [3.98, 5.597, 0.97], [3.947, 6.98, 2.913], [5.898, 8.358, 2.925], [5.898, 9.71, 0.963], [3.935, 5.642, 4.887], [3.947, 6.979, 6.848], [5.898, 8.341, 6.837], [5.898, 9.707, 4.894]]}}, "superlattice_before_relaxing": {"cell_A": [[7.864, 0.0, 0.0], [0.0, 11.122, 0.0], [0.0, 0.0, 31.611]], "symbols": ["Zn", "S", "Zn", "Se", "Zn", "Se", "Zn", "S", "Zn", "Se", "Zn", "Se", "Zn", "Se", "Zn", "Se", "Zn", "Se", "Zn", "Se", "Zn", "Se", "Zn", "Se", "Zn", "Se", "Zn", "Se", "Zn", "Se", "Zn", "Se", "Zn", "S", "Zn", "Se", "Zn", "Se", "Zn", "S", "Zn", "Se", "Zn", "Se", "Zn", "Se", "Zn", "Se", "Zn", "Se", "Zn", "Se", "Zn", "Se", "Zn", "Se", "Zn", "Se", "Zn", "Se", "Zn", "Se", "Zn", "Se", "Al", "As", "Al", "As", "Al", "P", "Al", "As", "Al", "P", "Al", "P", "Al", "P", "Al", "As", "Al", "As", "Al", "P", "Al", "P", "Al", "As", "Al", "P", "Al", "P", "Al", "P", "Al", "P", "Al", "As", "Al", "As", "Al", "P", "Al", "As", "Al", "P", "Al", "P", "Al", "P", "Al", "As", "Al", "As", "Al", "P", "Al", "P", "Al", "As", "Al", "P", "Al", "P", "Al", "P", "Al", "P"], "positions_A": [[0.005, 0.079, 1.064], [0.014, 1.403, 3.007], [1.905, 2.792, 3.059], [1.954, 4.135, 1.008], [7.863, 0.067, 4.933], [0.011, 1.391, 6.988], [1.96, 2.838, 6.933], [1.954, 4.141, 4.986], [0.005, 5.572, 0.998], [0.012, 6.926, 3.012], [1.969, 8.355, 2.999], [1.952, 9.743, 1.007], [0.063, 5.515, 4.999], [0.007, 6.929, 6.983], [1.961, 8.363, 6.996], [1.954, 9.744, 4.99], [3.927, 0.024, 1.003], [3.921, 1.409, 3.006], [5.963, 2.738, 3.002], [5.91, 4.146, 1.013], [3.935, 0.017, 4.994], [3.921, 1.402, 6.99], [5.904, 2.794, 6.994], [5.909, 4.151, 4.985], [3.926, 5.545, 1.003], [3.92, 6.916, 3.011], [5.895, 8.327, 3.005], [5.911, 9.74, 1.012], [3.868, 5.491, 4.992], [3.924, 6.922, 6.983], [5.902, 8.354, 6.991], [5.91, 9.739, 4.986], [0.005, 0.079, 9.06], [0.014, 1.403, 11.003], [1.905, 2.792, 11.055], [1.954, 4.135, 9.004], [7.863, 0.067, 12.929], [0.011, 1.391, 14.984], [1.96, 2.838, 14.928], [1.954, 4.141, 12.982], [0.005, 5.572, 8.994], [0.012, 6.926, 11.008], [1.969, 8.355, 10.994], [1.952, 9.743, 9.003], [0.063, 5.515, 12.994], [0.007, 6.929, 14.978], [1.961, 8.363, 14.992], [1.954, 9.744, 12.986], [3.927, 0.024, 8.999], [3.921, 1.409, 11.001], [5.963, 2.738, 10.997], [5.91, 4.146, 9.008], [3.935, 0.017, 12.99], [3.921, 1.402, 14.985], [5.904, 2.794, 14.99], [5.909, 4.151, 12.98], [3.926, 5.545, 8.999], [3.92, 6.916, 11.007], [5.895, 8.327, 11.001], [5.911, 9.74, 9.007], [3.868, 5.491, 12.988], [3.924, 6.922, 14.979], [5.902, 8.354, 14.986], [5.91, 9.739, 12.982], [7.862, 11.059, 16.924], [7.849, 1.365, 18.906], [1.966, 2.78, 18.918], [1.966, 4.201, 16.95], [7.817, 11.103, 20.916], [7.849, 1.368, 22.84], [1.966, 2.707, 22.828], [1.966, 4.199, 20.891], [7.817, 5.597, 16.961], [7.85, 6.98, 18.905], [1.966, 8.314, 18.872], [1.966, 9.711, 16.954], [7.862, 5.642, 20.878], [7.85, 6.979, 22.84], [1.966, 8.296, 22.873], [1.966, 9.709, 20.885], [3.935, 11.059, 16.924], [3.948, 1.365, 18.906], [5.898, 2.826, 18.873], [5.898, 4.198, 16.95], [3.98, 11.103, 20.916], [3.947, 1.368, 22.84], [5.898, 2.752, 22.873], [5.898, 4.197, 20.89], [3.98, 5.597, 16.961], [3.947, 6.98, 18.905], [5.898, 8.358, 18.917], [5.898, 9.71, 16.955], [3.935, 5.642, 20.878], [3.947, 6.979, 22.84], [5.898, 8.341, 22.828], [5.898, 9.707, 20.886], [7.862, 11.059, 24.734], [7.849, 1.365, 26.716], [1.966, 2.78, 26.728], [1.966, 4.201, 24.76], [7.817, 11.103, 28.726], [7.849, 1.368, 30.65], [1.966, 2.707, 30.638], [1.966, 4.199, 28.701], [7.817, 5.597, 24.771], [7.85, 6.98, 26.715], [1.966, 8.314, 26.682], [1.966, 9.711, 24.764], [7.862, 5.642, 28.688], [7.85, 6.979, 30.65], [1.966, 8.296, 30.683], [1.966, 9.709, 28.695], [3.935, 11.059, 24.734], [3.948, 1.365, 26.716], [5.898, 2.826, 26.683], [5.898, 4.198, 24.76], [3.98, 11.103, 28.726], [3.947, 1.368, 30.65], [5.898, 2.752, 30.683], [5.898, 4.197, 28.7], [3.98, 5.597, 24.771], [3.947, 6.98, 26.715], [5.898, 8.358, 26.727], [5.898, 9.71, 24.765], [3.935, 5.642, 28.688], [3.947, 6.979, 30.65], [5.898, 8.341, 30.638], [5.898, 9.707, 28.696]]}, "superlattice_after_relaxing": {"cell_A": [[7.864, 0.0, 0.0], [0.0, 11.122, 0.0], [0.0, 0.0, 31.611]], "symbols": ["Zn", "S", "Zn", "Se", "Zn", "Se", "Zn", "S", "Zn", "Se", "Zn", "Se", "Zn", "Se", "Zn", "Se", "Zn", "Se", "Zn", "Se", "Zn", "Se", "Zn", "Se", "Zn", "Se", "Zn", "Se", "Zn", "Se", "Zn", "Se", "Zn", "S", "Zn", "Se", "Zn", "Se", "Zn", "S", "Zn", "Se", "Zn", "Se", "Zn", "Se", "Zn", "Se", "Zn", "Se", "Zn", "Se", "Zn", "Se", "Zn", "Se", "Zn", "Se", "Zn", "Se", "Zn", "Se", "Zn", "Se", "Al", "As", "Al", "As", "Al", "P", "Al", "As", "Al", "P", "Al", "P", "Al", "P", "Al", "As", "Al", "As", "Al", "P", "Al", "P", "Al", "As", "Al", "P", "Al", "P", "Al", "P", "Al", "P", "Al", "As", "Al", "As", "Al", "P", "Al", "As", "Al", "P", "Al", "P", "Al", "P", "Al", "As", "Al", "As", "Al", "P", "Al", "P", "Al", "As", "Al", "P", "Al", "P", "Al", "P", "Al", "P"], "positions_A": [[0.002, 0.116, 0.968], [0.016, 1.333, 3.003], [1.908, 2.719, 3.072], [1.959, 4.099, 1.023], [7.864, -0.005, 4.922], [0.011, 1.318, 6.981], [1.961, 2.765, 6.925], [1.955, 4.078, 4.985], [-0.002, 5.598, 0.849], [0.009, 6.832, 2.978], [1.968, 8.261, 2.994], [1.954, 9.706, 1.016], [0.06, 5.45, 4.985], [0.007, 6.861, 6.978], [1.962, 8.299, 6.992], [1.953, 9.668, 4.976], [3.931, 0.057, 0.886], [3.917, 1.329, 2.989], [5.958, 2.656, 3.001], [5.905, 4.1, 1.005], [3.933, -0.056, 4.98], [3.922, 1.327, 6.982], [5.903, 2.722, 6.988], [5.908, 4.081, 4.976], [3.934, 5.591, 0.862], [3.923, 6.83, 2.986], [5.897, 8.244, 2.998], [5.91, 9.704, 1.013], [3.871, 5.427, 4.98], [3.925, 6.855, 6.977], [5.902, 8.289, 6.982], [5.911, 9.667, 4.97], [0.004, 0.013, 9.057], [0.013, 1.339, 10.997], [1.907, 2.725, 11.043], [1.956, 4.068, 8.994], [7.861, -0.007, 12.91], [-0.001, 1.347, 14.968], [1.963, 2.856, 14.991], [1.955, 4.064, 12.969], [0.004, 5.504, 8.995], [0.01, 6.848, 11.022], [1.967, 8.284, 11.001], [1.953, 9.673, 9.005], [0.056, 5.425, 13.007], [0.0, 6.895, 14.986], [1.964, 8.384, 15.096], [1.951, 9.668, 12.997], [3.928, -0.042, 9.0], [3.92, 1.339, 11.007], [5.959, 2.672, 11.004], [5.908, 4.075, 9.008], [3.936, -0.066, 12.988], [3.933, 1.348, 14.993], [5.901, 2.845, 15.136], [5.905, 4.059, 13.005], [3.928, 5.483, 8.999], [3.921, 6.847, 11.014], [5.897, 8.259, 11.004], [5.911, 9.669, 9.005], [3.872, 5.41, 12.989], [3.932, 6.895, 14.969], [5.901, 8.386, 15.088], [5.914, 9.662, 12.987], [7.866, 11.061, 16.97], [7.847, 1.43, 18.898], [1.966, 2.838, 18.905], [1.967, 4.251, 16.94], [7.817, 11.17, 20.918], [7.85, 1.434, 22.843], [1.966, 2.772, 22.834], [1.966, 4.253, 20.888], [7.825, 5.604, 17.05], [7.85, 7.053, 18.924], [1.966, 8.382, 18.881], [1.967, 9.754, 16.961], [7.863, 5.699, 20.887], [7.851, 7.04, 22.842], [1.966, 8.361, 22.876], [1.966, 9.777, 20.893], [3.931, 11.062, 16.984], [3.95, 1.431, 18.908], [5.898, 2.889, 18.878], [5.897, 4.264, 16.974], [3.98, 11.169, 20.922], [3.946, 1.435, 22.842], [5.899, 2.815, 22.879], [5.899, 4.255, 20.898], [3.972, 5.609, 17.042], [3.947, 7.053, 18.921], [5.899, 8.429, 18.931], [5.898, 9.753, 16.967], [3.934, 5.698, 20.885], [3.946, 7.04, 22.842], [5.899, 8.403, 22.837], [5.899, 9.775, 20.9], [7.863, 11.127, 24.74], [7.848, 1.427, 26.728], [1.966, 2.84, 26.749], [1.966, 4.258, 24.773], [7.82, 11.165, 28.744], [7.857, 1.428, 30.658], [1.964, 2.733, 30.619], [1.967, 4.271, 28.724], [7.819, 5.657, 24.769], [7.85, 7.045, 26.703], [1.966, 8.377, 26.681], [1.966, 9.777, 24.767], [7.863, 5.71, 28.673], [7.855, 7.022, 30.63], [1.963, 8.309, 30.63], [1.967, 9.776, 28.694], [3.934, 11.126, 24.735], [3.948, 1.429, 26.715], [5.898, 2.888, 26.685], [5.899, 4.26, 24.764], [3.977, 11.168, 28.726], [3.94, 1.432, 30.63], [5.901, 2.746, 30.604], [5.898, 4.271, 28.695], [3.978, 5.657, 24.771], [3.947, 7.045, 26.707], [5.899, 8.423, 26.728], [5.899, 9.777, 24.77], [3.933, 5.714, 28.681], [3.941, 7.024, 30.644], [5.901, 8.346, 30.594], [5.898, 9.772, 28.704]]}, "run_times": ["r²SCAN+rVV10 relaxation of a strained layer in VASP, 2 runs (32 atoms): 471 to 2,122 s each on 16 vCPUs (AMD EPYC, Intel Xeon).", "r²SCAN and HSE06 levels of a strained layer in VASP, 2 runs (32 atoms): 471 to 1,986 s each on 16 vCPUs (AMD EPYC, Intel Xeon).", "r²SCAN levels of a strained layer, without and with spin–orbit coupling, in VASP, 2 runs (32 atoms): 255 to 993 s each on 16 vCPUs (AMD EPYC, Intel Xeon).", "r²SCAN relaxation of the superlattice in VASP (128 atoms): 1,337 s on 60 vCPUs (AMD EPYC)."]}